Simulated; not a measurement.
{"formula": "C6H4Cu2N4S2", "space_group": "P2_1/c", "property": "electric field gradients and quadrupole couplings", "method": {"name": "r²SCAN+rVV10", "program": "dft", "known_error": "In our tests on 74 crystals, 83 quadrupole couplings of various elements lay typically 10% from the measured ones, and within 25% four times in five, though small ones can be far off."}, "notes": ["The gradients are for atoms at rest. Vzz is the tensor's principal value of largest size. A coupling is the size of eQVzz/h, for the isotope's tabulated quadrupole moment Q (Stone, IAEA, INDC(NDS)-0833, 2021). A site's number counts its element's sites in the structure's order.", "Our tests had no ²H, and no ¹⁴N in a molecule. Where water or a CH₃, NH₃ or NH₄ group turns, a measured coupling is an average, and can be far smaller.", "The remaining notes are on the crystal's structure and ground state.", "r²SCAN+rVV10 puts Cu's and Ag's filled d levels too high, so such a compound's gap is typically 0.6 to 1.1 eV too narrow, and can close."], "caution": "Some of these results are doubtful; see the notes after them.", "structure": {"cell": {"a": 5.729, "b": 13.639, "c": 6.394, "beta": 113.13}, "sites": [["Cu", "4e", 0.1814, 0.1785, 0.1295], ["C", "4e", 0.2498, 0.5034, 0.8814], ["C", "4e", 0.3729, 0.5753, 0.0383], ["C", "4e", 0.3979, 0.6705, 0.5586], ["N", "4e", 0.1757, 0.6681, 0.4734], ["N", "4e", 0.3751, 0.0725, 0.3419], ["H", "4e", 0.0464, 0.5064, 0.7845], ["H", "4e", 0.2692, 0.6365, 0.0685], ["S", "4e", 0.29, 0.1734, 0.8188]], "relaxed_in": "r²SCAN+rVV10", "starting_structure": "a measured one from the Crystallography Open Database"}, "values": {"sites": {"Cu": {"Vzz_1e21_V_per_m2": 4.44, "asymmetry": 0.92, "Vzz_axis": "at 89° to its shortest bond (to N)", "isotope": "63Cu", "quadrupole_coupling_size_MHz": 23.6, "highest_NQR_line_MHz": 13.4}, "C1": {"Vzz_1e21_V_per_m2": 2.91, "asymmetry": 0.83}, "C2": {"Vzz_1e21_V_per_m2": 2.82, "asymmetry": 0.88}, "C3": {"Vzz_1e21_V_per_m2": -2.77, "asymmetry": 0.01}, "N1": {"Vzz_1e21_V_per_m2": -3.23, "asymmetry": 0.23, "isotope": "14N", "quadrupole_coupling_size_MHz": 1.6, "highest_NQR_line_MHz": 1.29}, "N2": {"Vzz_1e21_V_per_m2": -7.59, "asymmetry": 0.4, "isotope": "14N", "quadrupole_coupling_size_MHz": 3.75, "highest_NQR_line_MHz": 3.19}, "H1": {"Vzz_1e21_V_per_m2": 2.76, "asymmetry": 0.07, "isotope": "2H", "quadrupole_coupling_size_MHz": 0.19, "highest_NQR_line_MHz": 0.146}, "H2": {"Vzz_1e21_V_per_m2": 2.76, "asymmetry": 0.09, "isotope": "2H", "quadrupole_coupling_size_MHz": 0.191, "highest_NQR_line_MHz": 0.147}, "S": {"Vzz_1e21_V_per_m2": 21.3, "asymmetry": 0.21, "isotope": "33S", "quadrupole_coupling_size_MHz": 35.8, "highest_NQR_line_MHz": 18.0}}}, "ground_state": {"method": "r²SCAN+rVV10", "program": "dft", "energy_above_hull_meV_per_atom": 268, "magnetic_order": "none"}, "notes_on_the_results": {"notes": ["By Löwdin's projections, Cu's d orbitals hold 9.72 electrons, and dxy + dx²−y² − (dxz + dyz)/2 − dz² is 0.00, with z along the axis of Vzz. These counts move charge from anions to cations, so they compare only between sites with like neighbours, and to about 0.03 electron. A positive imbalance makes Vzz more positive, but uneven p orbitals, which aren't counted, often outweigh it.", "Where the asymmetry is near 1, Vzz's sign and axis say little."]}, "run_times": {"this_property": ["r²SCAN+rVV10 single point with electric field gradients (36 atoms, 96 k-points): 20 s on 16 vCPUs (AMD EPYC).", "r²SCAN+rVV10 single point (36 atoms, 96 k-points): 29 s on 16 vCPUs (AMD EPYC).", "Together these used 13 vCPU-minutes."]}}